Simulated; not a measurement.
{"formula": "YAgTe2", "space_group": "R-3m", "property": "band gap", "method": {"name": "HSE06, without phonons or spin–orbit coupling, but for the values that name the coupling", "program": "dft", "known_error": "In our tests on 80 compounds of Cu or Ag, HSE06 missed the measured gap by 0.35 eV on average, and was usually too narrow."}, "notes": ["The change that spin–orbit coupling makes to the gap is from HSE06 made self-consistent with it.", "Coordinates of k are in the reciprocal axes of the conventional cell."], "structure": {"cell": {"a": 4.444, "c": 25.756}, "sites": [["Ag", "3a", 0, 0, 0], ["Y", "3b", 0, 0, 0.5], ["Te", "6c", 0, 0, 0.1015]], "relaxed_in": "r²SCAN+rVV10", "starting_structure": "a calculated one from the Alexandria database"}, "values": {"band_gap_eV": 1.73, "gap_type": "indirect", "valence_top_at": "zone-boundary point k = (0, 0, 1.5)", "conduction_bottom_at": "Γ", "least_direct_gap_eV": 2.05, "least_direct_gap_at": "Γ", "band_gap_with_spin_orbit_eV": 1.41, "least_direct_gap_with_spin_orbit_eV": 1.73}, "ground_state": {"method": "r²SCAN+rVV10", "program": "dft", "energy_above_hull_meV_per_atom": 155, "band_gap_eV": 1.24, "band_gap_with_spin_orbit_eV": 0.94, "magnetic_order": "none"}, "notes_on_the_results": {"notes": ["The remaining notes are on the crystal's structure and ground state.", "Another structure of this formula, one from the Materials Project in space group P-42_1m, lies 153 meV per atom below the crystal."]}, "run_times": {"this_property": ["HSE06 single point with band energies (4 atoms, 108 k-points, bands at 3 k-points): 19 s on 16 vCPUs (Intel Xeon).", "HSE06 single point (4 atoms, 32 k-points): 8 s on 16 vCPUs (Intel Xeon).", "HSE06+SOC single point (4 atoms, 32 k-points): 28 s on 16 vCPUs (Intel Xeon).", "Together these used 15 vCPU-minutes."]}}